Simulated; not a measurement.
{"formula": "SrCaAgSb", "space_group": "F-43m", "property": "electronic permittivity and Born charges", "method": {"name": "HSE06 perturbation theory, with the ions held, on the structure from r²SCAN+rVV10", "program": "dft", "known_error": "In our tests of HSE06 on 19 crystals without moments, the electronic permittivity was typically 2% from the measured one, and at worst 35% too low."}, "notes": ["The indices and the reflectance, at normal incidence, hold well below the gap and above the vibrations, and the polarisability is by Clausius and Mossotti's relation.", "The structure's stability wasn't tested in HSE06.", "The values leave out spin–orbit coupling."], "caution": "Some of these results are doubtful; see the notes after them.", "values": {"electronic_permittivity": 46.5, "refractive_index": 6.82, "principal_refractive_indices": [6.816, 6.816, 6.816], "birefringence": 0.0, "reflectance_below_the_gap": 0.554, "electronic_polarisability_Å3_per_formula_unit": 25.5, "electronic_permittivity_tensor": [[46.5, 0, 0], [0, 46.5, 0], [0, 0, 46.5]], "born_charges_e": [{"site": "Sr", "mean": 3.23}, {"site": "Ca", "mean": 2.96}, {"site": "Ag", "mean": -0.16}, {"site": "Sb", "mean": -6.02}]}, "structure": {"cell": {"a": 7.694}, "sites": [["Sr", "4a", 0, 0, 0], ["Ca", "4b", 0.5, 0.5, 0.5], ["Ag", "4c", 0.25, 0.25, 0.25], ["Sb", "4d", 0.75, 0.75, 0.75]], "relaxed_in": "r²SCAN+rVV10", "starting_structure": "a calculated one from the Alexandria database"}, "ground_state": {"method": "r²SCAN+rVV10", "program": "dft", "energy_above_hull_meV_per_atom": 113, "magnetic_order": "none"}, "notes_on_the_results": {"notes": ["The field's first k-mesh was too coarse, so HSE06's response is from a finer one.", "Where the gap without exact exchange is narrow or closed, as it is here, HSE06's electronic permittivity can be far off.", "The remaining notes are on the crystal's structure and ground state.", "In r²SCAN+rVV10, a gap as narrow as this crystal's is often half the real one, or less."]}, "run_times": {"this_property": ["HSE06 single point (4 atoms, 4×4×4 k-mesh): 9 s on 16 vCPUs (Intel Xeon).", "HSE06 DFPT permittivity and Born charges with their ground state (4 atoms, 4×4×4 k-mesh, 14×14×14 k-mesh for the field's response in a reduced basis, 3×3×3 k-mesh for the exact exchange in that response): 5.3 min on 16 vCPUs (Intel Xeon).", "HSE06 DFPT permittivity and Born charges with their ground state (4 atoms, 7×7×7 k-mesh, 14×14×14 k-mesh for the field's response in a reduced basis, 22×22×22 k-mesh for the sum of the electric susceptibility, 3×3×3 k-mesh for the exact exchange in that response): 4.6 min on 32 vCPUs (Intel Xeon).", "Together these used 3.9 vCPU-hours."]}}